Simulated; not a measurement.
{"formula": "Nb6AuIn", "space_group": "Pm-3", "property": "relaxed structure and formation energy", "method": {"name": "r²SCAN", "program": "our DFT code", "known_error": "On alloys and other crystals with few anions or none in our tests, it missed measured formation enthalpies by 0.05 eV per atom and volumes by 1.5% on average. Its competing phases and elements may have used any of our builds. Put on one zero, their energies agreed within 0.13 meV per atom in nine of ten, but about one magnetic run in fifty ended in another state."}, "notes": ["A learned potential took the relaxation's first steps, and DFT finished it. No distortion of lower symmetry was looked for, except any that an order of spins or orbitals brings, so the crystal may be unstable against one.", "The values with spin–orbit coupling rest on a further run, with no atom moved. All the others leave it out. In our tests on six compounds, our DFT code and VASP differed by 0.01 eV per atom on average in the coupling's effect on the formation energy.", "The hull is built from a list of measured and predicted phases of these elements, in the same method. Most of those were relaxed by a learned potential and then loosely by DFT, which in a few left the potential's cell as it was.", "In our tests the cohesive energies of 22 transition metals missed by 0.4 eV per atom on average, and a compound carries its elements' errors in proportion.", "The states at the Fermi level are averaged over about 0.1 eV.", "The formation energy is relative to bcc Nb, fcc Au and tetragonal In.", "Our list of phases has no other structure of this formula, so none was compared."], "values": {"formation_energy_eV_per_atom": -0.081, "energy_above_hull_meV_per_atom": 34, "cohesive_energy_eV_per_atom": 5.63, "band_gap_eV": 0.0, "states_at_fermi_level_per_eV_per_atom": 1.5, "unenhanced_sommerfeld_coefficient_mJ_per_K2_per_mol_of_atoms": 3.54, "density_g_per_cm3": 9.93, "volume_Å3_per_atom": 18.18, "magnetic_order": "none", "formation_energy_with_spin_orbit_eV_per_atom": -0.1, "band_gap_with_spin_orbit_eV": 0.0, "states_at_fermi_level_with_spin_orbit_per_eV_per_atom": 1.48, "dimensions_of_bonding": 3, "is_polar": false, "nearest_neighbours_Å": {"Nb–Nb": 2.56, "Nb–Au": 2.92, "Nb–In": 2.95}, "neighbours": {"Nb": "10 Nb (1 at 2.56, 1 at 2.70 and 8 at 3.22 Å), 2 Au at 2.92 Å and 2 In at 2.95 Å", "Au": "12 Nb at 2.92 Å [icosahedron]", "In": "12 Nb at 2.95 Å [icosahedron]"}, "lowest_mixture_of_other_formulas": [{"formula": "Nb4AuIn", "space_group": "Cmmm", "share_of_atoms": 0.5, "formation_energy_eV_per_atom": -0.149, "structure_is_from": "Alexandria"}, {"formula": "Nb7Au", "space_group": "P4/mmm", "share_of_atoms": 0.333, "formation_energy_eV_per_atom": -0.079, "structure_is_by_analogy": true}, {"formula": "Nb3In", "space_group": "P4/mmm", "share_of_atoms": 0.167, "formation_energy_eV_per_atom": -0.085, "structure_is_from": "Alexandria"}], "energy_above_that_mixture_meV_per_atom": 34}, "structure": {"cell": {"a": 5.259}, "sites": [["Nb", "6f", 0.2437, 0, 0.5], ["Au", "1a", 0, 0, 0], ["In", "1b", 0.5, 0.5, 0.5]], "relaxed_in": "r²SCAN", "before_relaxation": {"source": "a calculated one, made by putting other elements into a structure from the Materials Project or the Crystallography Open Database and relaxing it with the learned potential PET-OMat", "space_group": "Pm-3", "cell": {"a": 5.295}, "sites": [["Nb", "6f", 0.2469, 0, 0.5], ["Au", "1a", 0, 0, 0], ["In", "1b", 0.5, 0.5, 0.5]]}}, "notes_on_the_results": {"notes": ["No lower state came from starting with parallel or opposed spins. The first, coarse run had moments, which died in the relaxation."]}, "run_times": {"relaxation_and_ground_state": ["The learned potential PET-MAD, first guess at the structure, which DFT may not use (8 atoms): 15 s on 4 vCPUs (AMD EPYC).", "Our DFT code, r²SCAN single point, 9 runs (8 atoms): from 6 s (54 k-points, spin-polarised) to 21 s (250 k-points, spin-polarised, light settings) on 4 vCPUs (AMD EPYC), summing to 1.8 min.", "Our DFT code, r²SCAN single point, 3 runs (16 atoms, spin-polarised, light settings): from 12 s (5×5×5 k-mesh) to 29 s (128 k-points) on 16 vCPUs (AMD EPYC), summing to 53 s.", "Our DFT code, r²SCAN relaxation, 2 runs (8 atoms, 250 k-points, spin-polarised, 9 steps): 14 to 15 s each on 16 vCPUs (AMD EPYC).", "Our DFT code, r²SCAN single point with band energies (8 atoms, 432 k-points, bands at 100 k-points): 17 s on 4 vCPUs (AMD EPYC).", "Our DFT code, r²SCAN single point with density of states (8 atoms, 128 k-points, 1,024-point k-mesh for the density of states): 11 s on 4 vCPUs (AMD EPYC).", "Our DFT code, r²SCAN+SOC single point with density of states (8 atoms, 128 k-points, 1,024-point k-mesh for the density of states): 10 s on 16 vCPUs (AMD EPYC).", "Together these used 34 vCPU-minutes."]}}